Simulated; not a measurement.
{"formula": "Ba3Y3ScSe8", "space_group": "R-3m", "property": "relaxed structure and formation energy", "method": {"name": "r²SCAN+rVV10", "program": "dft"}, "notes": ["A learned potential took the relaxation's first steps, and DFT finished it. No distortion of lower symmetry was looked for, except any that an order of spins or orbitals brings, so the crystal may be unstable against one.", "The hull is built from a list of measured and predicted phases of these elements, in the same method. Most of those were relaxed by a learned potential and then loosely by DFT, which in a few left the potential's cell as it was.", "In our tests the cohesive energies of 22 transition metals missed by 0.4 eV per atom on average, and a compound carries its elements' errors in proportion.", "The states at the Fermi level are averaged over about 0.1 eV.", "A label such as Se1 counts that element's sites, in the structure's order.", "The formation energy is relative to bcc Ba, hcp Y (ferromagnetic in r²SCAN+rVV10, unlike the real metal; the moments lower that metal by about 40 meV per Y atom), hcp Sc (ferromagnetic in r²SCAN+rVV10, unlike the real metal; the moments lower that metal by about 40 meV per Sc atom) and trigonal Se.", "Our list of phases has no other structure of this formula, so none was compared."], "values": {"formation_energy_eV_per_atom": -2.199, "energy_above_hull_meV_per_atom": 47, "cohesive_energy_eV_per_atom": 5.23, "band_gap_eV": 0.0, "states_at_fermi_level_per_eV_per_atom": 0.3, "unenhanced_sommerfeld_coefficient_mJ_per_K2_per_mol_of_atoms": 0.71, "density_g_per_cm3": 5.06, "volume_Å3_per_atom": 29.64, "magnetic_order": "none", "dimensions_of_bonding": 3, "is_polar": false, "nearest_neighbours_Å": {"Sc–Se": 2.8, "Y–Se": 2.87, "Ba–Se": 3.21}, "neighbours": {"Ba": "6 Se (2 at 3.21 and 4 at 3.22 Å) [BaSe₆ octahedron, angles 78 to 102°]", "Y": "6 Se (4 at 2.87 and 2 at 2.88 Å) [YSe₆ octahedron, angles 85 to 95°]", "Sc": "6 Se at 2.80 Å [ScSe₆ octahedron]", "Se1": "3 Y at 2.88 Å and 3 Ba at 3.21 Å", "Se2": "1 Sc at 2.80 Å, 2 Y at 2.87 Å and 2 Ba at 3.22 Å"}, "lowest_mixture_of_other_formulas": [{"formula": "BaSe", "space_group": "Fm-3m", "share_of_atoms": 0.311, "formation_energy_eV_per_atom": -2.395, "structure_is_from": "the Materials Project"}, {"formula": "BaY2Se4", "space_group": "Pnma", "share_of_atoms": 0.311, "formation_energy_eV_per_atom": -2.323, "structure_is_from": "the Materials Project"}, {"formula": "Y5Se6", "space_group": "C2/m", "share_of_atoms": 0.244, "formation_energy_eV_per_atom": -2.163, "structure_is_from": "Alexandria"}, {"formula": "ScSe", "space_group": "P6_3/mmc", "share_of_atoms": 0.133, "formation_energy_eV_per_atom": -1.866, "structure_is_by_analogy": true}], "energy_above_that_mixture_meV_per_atom": 47}, "structure": {"cell": {"a": 8.291, "c": 22.406}, "sites": [["Ba", "9d", 0.5, 0, 0.5], ["Y", "9e", 0.5, 0, 0], ["Sc", "3a", 0, 0, 0], ["Se", "6c", 0, 0, 0.2619], ["Se", "18h", 0.1625, 0.8375, 0.0689]], "relaxed_in": "r²SCAN+rVV10", "before_relaxation": {"source": "a calculated one from the Alexandria database", "space_group": "R-3m", "cell": {"a": 8.376, "c": 22.599}, "sites": [["Ba", "9d", 0.5, 0, 0.5], ["Y", "9e", 0.5, 0, 0], ["Sc", "3a", 0, 0, 0], ["Se", "6c", 0, 0, 0.262], ["Se", "18h", 0.1621, 0.8379, 0.0684]]}}, "notes_on_the_results": {"notes": ["Through its 6 Se, Ba shares edges with 4 Ba, 4 Y and 2 Sc, and corners with 6 Y. Through its 6 Se, Y shares edges with 4 Ba, 4 Y and 2 Sc, and corners with 6 Ba. Through its 6 Se, Sc shares edges with 6 Ba and 6 Y.", "The ScSe in the mixture lies 33 meV per atom below a measured form, which is in space group Fm-3m (COD 1537916).", "No lower state came from starting with parallel spins.", "Its Fermi level lies about 0.9 eV above a gap of about 1.6 eV, with 2 electrons between them for every 15 atoms."], "on_the_method": {"known_error": "On compounds with a large volume per atom in our tests, it missed measured formation enthalpies by 0.06 eV per atom and volumes by 1.7% on average. Its competing phases and elements may have used any of our builds. Put on one zero, their energies agreed within 0.13 meV per atom in nine of ten, but about one magnetic run in fifty ended in another state."}}, "run_times": {"relaxation_and_ground_state": ["The learned potential PET-MAD, first guess at the structure, which DFT may not use (15 atoms): 15 s on 4 vCPUs (AMD EPYC).", "r²SCAN+rVV10 single point, 2 runs (15 atoms): 16 s (108 k-points, light settings) and 19 s (25 k-points, spin-polarised) on 4 vCPUs (AMD EPYC).", "r²SCAN+rVV10 single point, 3 runs (15 atoms): from 9 s to 10 s (both of those: 108 k-points, spin-polarised, light settings) on 16 vCPUs (AMD EPYC), summing to 29 s.", "r²SCAN+rVV10 relaxation (15 atoms, 108 k-points, 5 steps): 14 s on 16 vCPUs (AMD EPYC).", "r²SCAN+rVV10 single point with band energies (15 atoms, 100 k-points, bands at 65 k-points): 19 s on 16 vCPUs (AMD EPYC).", "Together these used 20 vCPU-minutes."]}}